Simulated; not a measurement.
{"formula": "AgCmSe2", "space_group": "P-42_1m", "property": "band gap", "method": {"name": "HSE06, without phonons or spin–orbit coupling, but for the values that name the coupling", "program": "dft", "known_error": "We have no test on such magnets, and in our tests on four magnetic dioxides of actinides HSE06 missed the measured gap by 0.3 eV on average."}, "notes": ["Whether the gap is direct is judged in the zone of the magnetic cell, which is twice as large as the crystal's primitive cell and folds its bands.", "That is with the moments along c, and is only an estimate, since a magnet's band edges may be other states in the two methods.", "The remaining notes are on the crystal's structure and ground state.", "Nearly all the compounds of Cm from which the hull is built are copies of like elements' compounds, so a missing competing phase is likelier than usual.", "r²SCAN+rVV10 can choose the wrong magnetic order, or give one to a crystal that really has none."], "structure": {"cell": {"a": 6.823, "c": 4.339}, "sites": [["Ag", "2a", 0, 0, 0], ["Cm", "2c", 0, 0.5, 0.2161], ["Se", "4e", 0.2026, 0.7026, 0.7252]], "relaxed_in": "r²SCAN+rVV10", "starting_structure": "a guess, made by putting other elements into another crystal's structure, with its cell estimated from like compounds, by learned potentials and a fit to DFT's volumes"}, "values": {"band_gap_eV": 1.85, "gap_type": "direct", "least_direct_gap_eV": 1.85, "band_gap_with_spin_orbit_eV": 1.85}, "ground_state": {"method": "r²SCAN+rVV10", "program": "dft", "energy_above_hull_meV_per_atom": 7, "band_gap_eV": 1.37, "band_gap_with_spin_orbit_eV": 1.37, "magnetic_order": "antiferromagnetic"}, "notes_on_the_results": {"notes": ["Spin–orbit coupling doesn't change the gap in r²SCAN+rVV10 on this structure, and so is taken not to change HSE06's."]}, "run_times": {"this_property": ["HSE06 single point with band energies (16 atoms, 3×3×3 k-mesh, bands at 4 k-points, spin-polarised): 8.6 min on 16 vCPUs (Intel Xeon).", "PBEsol+U single point (16 atoms, 2×2×2 k-mesh, spin-polarised): 25 s on 4 vCPUs (Intel Xeon).", "HSE06 single point (16 atoms, 3×3×3 k-mesh, spin-polarised): 5.2 min on 16 vCPUs (Intel Xeon).", "Together these used 3.7 vCPU-hours."]}}